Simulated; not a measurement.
{"formula": "C10H10Cl4CuN2S", "space_group": "P-1", "property": "band gap", "method": {"name": "HSE06, without phonons or spin–orbit coupling", "program": "dft", "known_error": "In our tests on 44 magnetic insulators of 3d metals, HSE06 missed the measured gap, mostly an edge of absorption, by 0.7 eV on average, and was usually too wide."}, "notes": ["Excitations within a partly filled d shell can absorb light far below this gap.", "Coordinates of k are in the reciprocal axes of the conventional cell.", "The remaining notes are on the crystal's structure and ground state.", "r²SCAN binds monovalent Cu in halides too weakly against divalent Cu and the metal, by 0.3 to 0.5 eV for each Cu atom in our tests against measurement. So it makes the real CuCl, CuBr and CuI unstable, and halides with less Cu too stable.", "r²SCAN+rVV10 can choose the wrong magnetic order, or give one to a crystal that really has none."], "structure": {"cell": {"a": 8.053, "b": 9.167, "c": 9.452, "alpha": 91.68, "beta": 94.28, "gamma": 99.61}, "sites": [["N", "2i", 0.1698, 0.4093, 0.3349], ["N", "2i", 0.3044, 0.042, 0.6843], ["H", "2i", 0.0035, 0.4079, 0.1575], ["H", "2i", 0.0769, 0.4236, 0.3997], ["H", "2i", 0.132, 0.9335, 0.8139], ["H", "2i", 0.2146, 0.357, -0.0085], ["H", "2i", 0.2438, 0.9822, 0.5961], ["H", "2i", 0.2688, 0.0759, 0.0312], ["H", "2i", 0.3379, 0.4082, 0.5088], ["H", "2i", 0.3668, 0.6903, 0.2328], ["H", "2i", 0.4297, 0.6432, 0.6418], ["H", "2i", 0.4816, 0.1526, 0.5604], ["Cu", "2i", 0.0695, 0.7966, 0.3083], ["C", "2i", 0.1305, 0.3951, 0.1943], ["C", "2i", 0.2427, 0.018, 0.8111], ["C", "2i", 0.2495, 0.3671, 0.1047], ["C", "2i", 0.3199, 0.0994, 0.9299], ["C", "2i", 0.3237, 0.3984, 0.394], ["C", "2i", 0.4094, 0.3505, 0.1631], ["C", "2i", 0.4418, 0.1427, 0.6671], ["C", "2i", 0.4475, 0.3699, 0.31], ["C", "2i", 0.4608, 0.2078, 0.9151], ["C", "2i", 0.4769, 0.7719, 0.2183], ["S", "2i", 0.4277, 0.6867, 0.9384], ["Cl", "2i", 0.1003, 0.7972, 0.0753], ["Cl", "2i", 0.1563, 0.3862, 0.7124], ["Cl", "2i", 0.1831, 0.0353, 0.3509], ["Cl", "2i", 0.1762, 0.724, 0.5195]], "relaxed_in": "r²SCAN+rVV10", "starting_structure": "a measured one from the Crystallography Open Database"}, "values": {"band_gap_eV": 2.95, "gap_type": "indirect, but nearly direct", "valence_top_at": "zone-boundary point k = (0.5, 0, 0)", "conduction_bottom_at": "zone-boundary point k = (0, 0, 0.5)", "least_direct_gap_eV": 2.98, "least_direct_gap_at": "zone-boundary point k = (0.5, 0, 0)", "sizes_of_the_largest_moments_within_atomic_spheres_μB": {"Cu": 0.65}}, "ground_state": {"method": "r²SCAN+rVV10", "program": "dft", "energy_above_hull_meV_per_atom": 201, "band_gap_eV": 1.3, "magnetic_order": "antiferromagnetic"}, "notes_on_the_results": {"notes": ["The remaining notes are on the crystal's structure and ground state.", "Its volume ends 6% smaller than in the measured structure from which it began. The calculation leaves out thermal and zero-point expansion."]}, "run_times": {"this_property": ["HSE06 single point with band energies (56 atoms, 12 k-points, bands at 6 k-points, spin-polarised): 2.1 min on 32 vCPUs (Intel Xeon)."]}}